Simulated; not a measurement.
{"material": "Sc₅Si₃ on 6H-SiC(0001)", "family": "contacts to silicon carbide", "design": {"semiconductor": "6H-SiC", "face": "(0001)", "contact": "Sc5Si3"}, "name": "Sc₅Si₃ on 6H-SiC(0001)", "semiconductor": "6H-SiC", "semiconductor_face": "(0001)", "contact": "Sc5Si3", "contact_structure": "Mn₅Si₃ type", "contact_space_group": "P6_3/mcm", "spin": "none, so any magnetic order is left out", "terminating_element": null, "segregated_element": null, "method": "Periodic cells of alternating semiconductor and contact, each with two interfaces and its own orientation of the contact, which takes the strain. The learned potential PET-MAD chose each cell's endings and arrangement. Our DFT code then relaxed all but the semiconductor's middle in r²SCAN (PAW, 480 eV). A barrier joins r²SCAN's Fermi level to the bulk's HSE06 band edges through the electrostatic potential in that middle, with spin–orbit coupling in the valence edge. It is the named face's, and the interface energy is the mean of that face's and the opposite one's. The interface energy is against the bulk semiconductor and the strained contact, whose strain energy is the learned potential's, at the chemical potentials given, which are in the middle of any range that is left free, and against the pure element for any added atoms. That with no reservoir has each cell at the potentials that favour it least, of those that the two crystals allow. A relaxation has settled once its forces are under 0.12 eV/Å and the next step promises under 0.03 eV, or once they are under 0.35 eV/Å and two steps have gained under 0.03 eV.", "check_against_measurements": {"summary": "This method failed its comparison with measurements on such contacts. Against 8 published barriers of cleanly laid or reacted contacts on bare 6H-SiC, it was 0.39 eV off (root mean square), and 0.18 eV too high on average. Seven more, on oxygen-covered 3C-SiC, were 0.71 eV too low. Over all 15, the difference between two contacts was 0.51 eV off, which is worse than the 0.41 eV of predicting none, and had the right sign in only 12 of 23 pairs that differ by 0.2 eV or more. Most compounds, and interface energies, are unchecked. The calculated gaps are 0.11 to 0.14 eV under the measured ones in Hara's thesis (Kyoto University). So these values are this method's, and aren't known to be a real contact's.", "properties": {}}, "notes": ["with one cell, the barrier is that of the arrangement found, and another search could give a different one", "on this polar face the barrier is rough, as the potential's slope in the semiconductor's middle is followed in a straight line to the face", "every interface is clean and at 0 K; the search lets the outer 3 to 4 Å of each crystal mix, which for a reactive metal can take up most or all of the contact, as that may be only 11 Å thick", "the search is short and can miss the lowest arrangement, and the barriers have no image lowering or band bending", "the k-mesh is shifted to leave out the zone's centre, so states at a band's very edge aren't sampled; a negative barrier means that the Fermi level lies in the band, and its size is rough", "VASP supplied the band edges' small steps from the k-mesh to the true extrema, and the spin–orbit shift", "the search could add or remove outer atoms, so the element that meets the contact needn't be the one that usually ends this face"], "electron_barrier_eV": 1.07, "hole_barrier_eV": 1.84, "hse06_band_gap_eV": 2.91, "interface_energy_J_per_m2": 1.39, "interface_energy_with_no_reservoir_J_per_m2": 1.45, "values_are": "means over the cells", "cells_without_a_result": 0, "barrier_standard_error_eV": 0.27, "barrier_standard_error_is": "from the 0.27 eV by which such a contact's cells usually scatter", "chemical_potentials_against_the_elements_eV": {"Si": -0.36, "C": -0.36, "Sc": -1.12}, "cells": [{"contact_face": "(0001)", "contact_strains_percent": [3.2, 3.2], "area_angstrom2": 57.4, "formula": "C63Sc23Si78", "electron_barrier_eV": 1.07, "hole_barrier_eV": 1.84, "interface_energy_J_per_m2": 1.39, "rough_electron_barrier_at_the_opposite_face_eV": 1.07, "k_mesh": [4, 4, 1], "largest_force_eV_per_angstrom": 0.068, "relaxation_settled": true, "thickest_mixed_layer_angstrom": 0.0, "contact_atoms": 38, "contact_atoms_over_3.6_angstrom_from_the_semiconductors": 23, "structure_from_the_learned_potential": {"lattice_angstrom": [[-1.538, 7.993, 0.0], [-6.153, -5.329, 0.0], [0.64, 4.689, 35.796]], "species": ["Si", "Sc", "Sc", "Sc", "Si", "Si", "Si", "Si", "Si", "Sc", "Sc", "Sc", "Sc", "Sc", "C", "C", "C", "C", "C", "C", "C", "Si", "Si", "Si", "Si", "Si", "Si", "Si", "C", "C", "C", "C", "C", "C", "C", "Si", "Si", "Si", "Si", "Si", "Si", "Si", "C", "C", "C", "C", "C", "C", "C", "Si", "Si", "Si", "Si", "Si", "Si", "Si", "C", "C", "C", "C", "C", "C", "C", "Si", "Si", "Si", "Si", "Si", "Si", "Si", "C", "C", "C", "C", "C", "C", "C", "Si", "Si", "Si", "Si", "Si", "Si", "Si", "C", "C", "C", "C", "C", "C", "C", "Si", "Si", "Si", "Si", "Si", "Si", "Si", "C", "C", "C", "C", "C", "C", "C", "Si", "Si", "Si", "Si", "Si", "Si", "Si", "C", "C", "C", "C", "C", "C", "C", "Si", "Si", "Si", "Si", "Si", "Si", "Si", "C", "C", "C", "C", "C", "C", "C", "Si", "Si", "Si", "Si", "Si", "Si", "Si", "Sc", "Sc", "Sc", "Si", "Si", "Si", "Sc", "Sc", "Si", "Si", "Si", "Sc", "Sc", "Sc", "Sc", "Sc", "Si", "Sc", "Si", "Si", "Sc", "Sc", "Sc", "Sc"], "cartesian_positions_angstrom": [[-5.875, 2.008, -15.419], [-0.972, -0.876, -15.174], [-3.546, 3.766, -15.018], [-6.508, -0.682, -14.964], [-3.598, -1.862, -14.71], [-1.396, 1.909, -14.686], [-5.508, -2.578, -13.395], [-4.729, 1.842, -13.348], [-2.359, 5.441, -13.155], [-3.015, -0.249, -12.292], [-7.441, 2.781, -12.21], [-4.77, 4.474, -12.193], [-1.828, 2.881, -12.075], [-6.084, -0.027, -11.819], [-1.543, 0.886, -10.597], [-3.068, -1.822, -10.451], [-6.131, 3.583, -10.41], [-1.445, 6.292, -10.399], [-6.252, -1.737, -10.372], [-3.14, 3.558, -10.381], [-4.582, 0.785, -10.377], [-1.507, -0.909, -9.848], [-6.156, -3.515, -9.824], [-3.112, 1.746, -9.8], [-6.075, 1.818, -9.734], [-1.609, 4.502, -9.73], [-4.606, -0.976, -9.733], [-4.616, 4.438, -9.659], [-1.537, -0.879, -7.922], [-6.169, -3.558, -7.907], [-3.065, 1.765, -7.894], [-1.557, 4.461, -7.849], [-6.128, 1.781, -7.85], [-4.622, -0.914, -7.85], [-4.621, 4.445, -7.812], [-6.154, -5.328, -7.259], [-3.074, -0.008, -7.254], [-1.542, 2.665, -7.251], [-6.152, -0.0, -7.232], [-3.08, 5.352, -7.221], [-4.596, 2.655, -7.217], [-4.638, -2.677, -7.217], [-4.625, -2.671, -5.334], [-6.154, -0.0, -5.343], [-3.075, -0.003, -5.355], [-4.607, 2.662, -5.334], [-0.002, 0.0, -5.358], [-1.541, 2.665, -5.354], [-3.08, 5.339, -5.337], [-6.16, -3.556, -4.718], [-1.539, 4.442, -4.721], [-4.616, -0.889, -4.72], [-6.154, 1.777, -4.721], [-1.538, -0.883, -4.718], [-3.073, 1.772, -4.719], [-4.616, 4.441, -4.716], [-6.153, -3.553, -2.831], [-1.538, 4.441, -2.831], [-4.615, -0.888, -2.831], [-6.153, 1.776, -2.831], [-1.538, -0.888, -2.831], [-3.077, 1.776, -2.831], [-4.615, 4.441, -2.831], [-1.538, 0.888, -2.204], [-3.077, 3.553, -2.204], [-6.153, -1.776, -2.204], [-1.538, 6.217, -2.204], [-3.077, -1.776, -2.204], [-4.615, 0.888, -2.204], [-6.153, 3.553, -2.204], [-1.538, 0.888, -0.317], [-3.077, 3.553, -0.317], [-6.153, -1.776, -0.317], [-1.538, 6.217, -0.317], [-3.077, -1.776, -0.317], [-4.615, 0.888, -0.317], [-6.153, 3.553, -0.317], [-4.615, -2.664, 0.314], [-6.153, 0.0, 0.314], [-3.077, 0.0, 0.314], [-4.615, 2.664, 0.314], [0.0, 0.0, 0.314], [-1.538, 2.664, 0.314], [-3.077, 5.329, 0.314], [-4.615, -2.664, 2.206], [-6.153, 0.0, 2.206], [-3.077, 0.0, 2.206], [-4.615, 2.664, 2.206], [0.0, 0.0, 2.206], [-1.538, 2.664, 2.206], [-3.077, 5.329, 2.206], [-1.538, 0.888, 2.831], [-3.077, 3.553, 2.831], [-6.153, -1.776, 2.831], [-1.538, 6.217, 2.831], [-3.077, -1.776, 2.831], [-4.615, 0.888, 2.831], [-6.153, 3.553, 2.831], [-1.531, 0.887, 4.728], [-3.084, 3.556, 4.72], [-6.158, -1.781, 4.728], [-1.538, 6.21, 4.72], [-3.07, -1.771, 4.72], [-4.615, 0.889, 4.719], [-6.156, 3.561, 4.728], [-6.154, -3.552, 5.372], [-1.547, 4.433, 5.35], [-4.615, -0.893, 5.333], [-6.159, 1.78, 5.332], [-1.527, -0.89, 5.35], [-3.072, 1.78, 5.332], [-4.618, 4.453, 5.35], [-3.069, 1.783, 7.214], [-6.162, 1.781, 7.214], [-4.614, -0.896, 7.214], [-4.622, 4.461, 7.252], [-1.551, 4.426, 7.252], [-1.518, -0.89, 7.252], [-6.153, -3.551, 7.302], [-4.617, 2.666, 7.81], [-6.153, -0.0, 7.811], [-3.075, 0.003, 7.811], [-3.076, 5.331, 7.89], [-1.554, 2.656, 7.909], [-4.615, -2.644, 7.91], [-7.675, 2.657, 7.91], [-4.619, 2.658, 9.663], [-6.146, 0.001, 9.664], [-3.081, 0.01, 9.665], [-3.077, 5.331, 9.818], [-1.568, 2.651, 9.869], [-4.614, -2.632, 9.871], [-7.665, 2.648, 9.871], [-4.611, -0.788, 10.375], [-6.069, 1.723, 10.378], [-3.165, 1.733, 10.377], [-4.605, 4.388, 10.398], [-1.499, 4.476, 10.399], [-1.591, -0.868, 10.404], [-6.154, -3.551, 10.486], [-4.66, -2.305, 12.604], [-1.822, 2.44, 12.605], [-7.356, 2.531, 12.604], [-6.831, -0.496, 12.646], [-4.702, 3.503, 12.645], [-2.306, -0.34, 12.652], [-4.617, 0.892, 13.334], [-3.073, 5.328, 13.77], [-7.081, 1.316, 15.263], [-3.753, -1.462, 15.26], [-3.012, 2.796, 15.273], [-5.772, 3.775, 15.271], [-6.555, -1.555, 15.268], [-1.515, 0.437, 15.267], [-4.603, 0.881, 16.618], [-3.082, 5.338, 16.739], [-4.675, 3.409, 18.106], [-7.284, 2.417, 18.114], [-6.758, -0.44, 18.042], [-2.44, -0.364, 18.287], [-4.662, -2.278, 17.99], [-1.919, 2.416, 18.068], [-4.591, 1.085, 19.665], [-2.997, 5.274, 19.793]]}, "structure_relaxed_in_r2scan": {"lattice_angstrom": [[-1.538, 7.993, 0.0], [-6.153, -5.329, 0.0], [0.698, 4.76, 35.831]], "species": ["Si", "Sc", "Sc", "Sc", "Si", "Si", "Si", "Si", "Si", "Sc", "Sc", "Sc", "Sc", "Sc", "C", "C", "C", "C", "C", "C", "C", "Si", "Si", "Si", "Si", "Si", "Si", "Si", "C", "C", "C", "C", "C", "C", "C", "Si", "Si", "Si", "Si", "Si", "Si", "Si", "C", "C", "C", "C", "C", "C", "C", "Si", "Si", "Si", "Si", "Si", "Si", "Si", "C", "C", "C", "C", "C", "C", "C", "Si", "Si", "Si", "Si", "Si", "Si", "Si", "C", "C", "C", "C", "C", "C", "C", "Si", "Si", "Si", "Si", "Si", "Si", "Si", "C", "C", "C", "C", "C", "C", "C", "Si", "Si", "Si", "Si", "Si", "Si", "Si", "C", "C", "C", "C", "C", "C", "C", "Si", "Si", "Si", "Si", "Si", "Si", "Si", "C", "C", "C", "C", "C", "C", "C", "Si", "Si", "Si", "Si", "Si", "Si", "Si", "C", "C", "C", "C", "C", "C", "C", "Si", "Si", "Si", "Si", "Si", "Si", "Si", "Sc", "Sc", "Sc", "Si", "Si", "Si", "Sc", "Sc", "Si", "Si", "Si", "Sc", "Sc", "Sc", "Sc", "Sc", "Si", "Sc", "Si", "Si", "Sc", "Sc", "Sc", "Sc"], "cartesian_positions_angstrom": [[-5.878, 1.987, -15.458], [-1.006, -0.944, -15.204], [-3.546, 3.725, -15.043], [-6.545, -0.708, -14.966], [-3.59, -1.921, -14.724], [-1.431, 1.794, -14.559], [-5.486, -2.594, -13.439], [-4.752, 1.792, -13.385], [-2.356, 5.418, -13.195], [-2.992, -0.226, -12.317], [-7.439, 2.769, -12.274], [-4.766, 4.443, -12.215], [-1.76, 2.901, -12.035], [-6.087, -0.012, -11.811], [-1.539, 0.897, -10.587], [-3.072, -1.805, -10.451], [-6.131, 3.584, -10.404], [-1.453, 6.288, -10.398], [-6.239, -1.739, -10.376], [-3.128, 3.564, -10.371], [-4.584, 0.804, -10.376], [-1.512, -0.9, -9.847], [-6.144, -3.524, -9.818], [-3.106, 1.757, -9.797], [-6.087, 1.825, -9.736], [-1.597, 4.5, -9.718], [-4.597, -0.954, -9.734], [-4.616, 4.448, -9.67], [-1.535, -0.876, -7.919], [-6.167, -3.553, -7.902], [-3.066, 1.769, -7.89], [-1.552, 4.465, -7.843], [-6.127, 1.784, -7.851], [-4.619, -0.909, -7.851], [-4.618, 4.451, -7.82], [-6.152, -5.325, -7.258], [-3.071, -0.004, -7.252], [-1.54, 2.667, -7.25], [-6.148, 0.005, -7.232], [-3.079, 5.355, -7.224], [-4.597, 2.662, -7.223], [-4.633, -2.672, -7.221], [-4.623, -2.67, -5.336], [-6.151, 0.002, -5.341], [-3.074, -0.001, -5.353], [-4.606, 2.664, -5.337], [-0.0, 0.002, -5.356], [-1.539, 2.667, -5.351], [-3.078, 5.341, -5.338], [-6.158, -3.554, -4.717], [-1.538, 4.444, -4.719], [-4.614, -0.888, -4.718], [-6.152, 1.778, -4.72], [-1.537, -0.882, -4.717], [-3.072, 1.775, -4.718], [-4.615, 4.443, -4.716], [-6.153, -3.553, -2.831], [-1.538, 4.441, -2.831], [-4.615, -0.888, -2.831], [-6.153, 1.776, -2.831], [-1.538, -0.888, -2.831], [-3.077, 1.776, -2.831], [-4.615, 4.441, -2.831], [-1.538, 0.888, -2.204], [-3.077, 3.553, -2.204], [-6.153, -1.776, -2.204], [-1.538, 6.217, -2.204], [-3.077, -1.776, -2.204], [-4.615, 0.888, -2.204], [-6.153, 3.553, -2.204], [-1.538, 0.888, -0.317], [-3.077, 3.553, -0.317], [-6.153, -1.776, -0.317], [-1.538, 6.217, -0.317], [-3.077, -1.776, -0.317], [-4.615, 0.888, -0.317], [-6.153, 3.553, -0.317], [-4.615, -2.664, 0.314], [-6.153, 0.0, 0.314], [-3.077, 0.0, 0.314], [-4.615, 2.664, 0.314], [0.0, 0.0, 0.314], [-1.538, 2.664, 0.314], [-3.077, 5.329, 0.314], [-4.615, -2.664, 2.206], [-6.153, 0.0, 2.206], [-3.077, 0.0, 2.206], [-4.615, 2.664, 2.206], [0.0, 0.0, 2.206], [-1.538, 2.664, 2.206], [-3.077, 5.329, 2.206], [-1.538, 0.888, 2.831], [-3.077, 3.553, 2.831], [-6.153, -1.776, 2.831], [-1.538, 6.217, 2.831], [-3.077, -1.776, 2.831], [-4.615, 0.888, 2.831], [-6.153, 3.553, 2.831], [-1.53, 0.886, 4.726], [-3.084, 3.554, 4.716], [-6.159, -1.783, 4.725], [-1.537, 6.209, 4.716], [-3.071, -1.772, 4.716], [-4.615, 0.887, 4.717], [-6.156, 3.56, 4.725], [-6.153, -3.554, 5.373], [-1.548, 4.43, 5.349], [-4.615, -0.896, 5.333], [-6.158, 1.779, 5.333], [-1.525, -0.893, 5.349], [-3.071, 1.778, 5.333], [-4.618, 4.452, 5.349], [-3.07, 1.778, 7.208], [-6.16, 1.777, 7.208], [-4.614, -0.898, 7.208], [-4.621, 4.458, 7.246], [-1.552, 4.424, 7.246], [-1.518, -0.894, 7.246], [-6.154, -3.554, 7.303], [-4.616, 2.662, 7.812], [-6.152, -0.004, 7.812], [-3.076, -0.001, 7.811], [-3.077, 5.327, 7.892], [-1.558, 2.652, 7.913], [-4.614, -2.645, 7.913], [-7.672, 2.65, 7.912], [-4.623, 2.66, 9.654], [-6.148, -0.009, 9.653], [-3.074, 0.005, 9.652], [-3.076, 5.326, 9.829], [-1.576, 2.648, 9.873], [-4.606, -2.627, 9.872], [-7.66, 2.635, 9.872], [-4.608, -0.757, 10.406], [-6.043, 1.7, 10.407], [-3.194, 1.714, 10.403], [-4.611, 4.375, 10.399], [-1.485, 4.474, 10.399], [-1.594, -0.863, 10.397], [-6.152, -3.556, 10.489], [-4.67, -2.297, 12.603], [-1.83, 2.44, 12.605], [-7.345, 2.528, 12.613], [-6.896, -0.496, 12.671], [-4.692, 3.535, 12.67], [-2.269, -0.372, 12.662], [-4.618, 0.878, 13.083], [-3.085, 5.329, 13.829], [-7.099, 1.322, 15.312], [-3.752, -1.471, 15.286], [-3.015, 2.814, 15.318], [-5.779, 3.777, 15.266], [-6.559, -1.557, 15.263], [-1.509, 0.456, 15.231], [-4.585, 0.867, 16.629], [-3.108, 5.378, 16.757], [-4.672, 3.398, 18.096], [-7.285, 2.436, 18.086], [-6.774, -0.416, 18.04], [-2.457, -0.348, 18.325], [-4.668, -2.276, 17.992], [-1.916, 2.432, 18.074], [-4.61, 1.123, 19.688], [-2.958, 5.287, 19.784]]}}], "notes_on_the_results": {"notes": ["the search could add or remove atoms at the chemical potentials given, as if from a reservoir, and the interface energy includes what that gained; had the two crystals been their only source, with pure elements left over, the same cells would give 1.45 J/m², or less if those elements reacted in turn"]}, "run_times": ["structure search with the learned potential PET-MAD (164 atoms): 695 s on 16 vCPUs (AMD EPYC).", "r²SCAN relaxation in our DFT code (164 atoms): 102 s on 16 vCPUs (AMD EPYC).", "r²SCAN single point in our DFT code (164 atoms): 409 s on 16 vCPUs (Intel Xeon)."]}